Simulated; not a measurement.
{"formula": "Cu2CrTe4", "space_group": "P-42m", "property": "band gap", "method": {"name": "HSE06, without phonons or spin–orbit coupling", "program": "dft", "known_error": "In our tests HSE06 left no gap in two magnets that are measured to have one of about 1 eV or more."}, "notes": ["The calculation keeps the crystal's symmetry, so it could miss a gap that needs orbitals or charges to order, or atoms to pair.", "The remaining notes are on the crystal's structure and ground state.", "r²SCAN+rVV10 can give a metal moments that are too large, or that the real one lacks, and can choose the wrong order."], "values": {"band_gap_eV": 0.0}, "structure": {"cell": {"a": 5.623, "c": 5.834}, "sites": [["Cu", "2e", 0.5, 0, 0], ["Cr", "1a", 0, 0, 0], ["Te", "4n", 0.2458, 0.2458, 0.2732]], "relaxed_in": "r²SCAN+rVV10", "starting_structure": "a guess, made by putting other elements into a structure that a learned potential had relaxed, and scaling its cell"}, "ground_state": {"method": "r²SCAN+rVV10", "program": "dft", "energy_above_hull_meV_per_atom": 196, "band_gap_eV": 0.0, "band_gap_with_spin_orbit_eV": 0.0, "magnetic_order": "antiferromagnetic"}, "run_times": {"this_property": ["HSE06 single point with band energies (14 atoms, 54 k-points, bands at 8 k-points, spin-polarised): 5.1 min on 16 vCPUs (Intel Xeon).", "HSE06 single point with band energies (14 atoms, 54 k-points, bands at 8 k-points, spin-polarised): 2.0 min on 32 vCPUs (Intel Xeon).", "PBEsol+U single point, 2 runs (14 atoms, 8 k-points, spin-polarised): 13 s each on 4 vCPUs (Intel Xeon).", "PBEsol+U search for the lowest filling of the orbitals (14 atoms, 8 k-points, spin-polarised, light settings): 12 s on 4 vCPUs (Intel Xeon).", "Together these used 2.5 vCPU-hours."]}}